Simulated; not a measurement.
{"formula": "RbW3Cl9", "space_group": "P-3", "property": "a calculation that gave no result", "of": {"calculation": "a fit to the energies of spin orders", "settings": {"transition": "Curie"}}, "method": {"name": "a fit to the energies of spin orders, for the crystal as relaxed in r²SCAN+U (U = 3 eV on W)", "program": "The DFT code for the ground state"}, "notes": ["Those differ slightly, which adds to the error of any difference between the runs, and can by itself fail a check.", "The remaining notes are on the crystal's structure and ground state.", "The gap in r²SCAN+U may be too narrow, but a U on Mo or W can also open a gap in a crystal that is really a metal.", "The magnetic orders were compared without spin–orbit coupling, which is strong on W, and can change which is lowest.", "r²SCAN+U can choose the wrong magnetic order, or give one to a crystal that really has none."], "caution": "The crystal's structure or ground state is in some doubt; see the notes after the results.", "structure": {"cell": {"a": 9.477, "c": 8.735}, "sites": [["Rb", "2d", "1/3", "2/3", 0.0684], ["W", "6g", 0.0237, 0.2021, 0.6465], ["Cl", "6g", 0.0257, 0.2209, 0.1788], ["Cl", "6g", 0.0458, 0.4206, 0.807], ["Cl", "6g", 0.1685, 0.7524, 0.5004]], "relaxed_in": "r²SCAN+U (U = 3 eV on W)", "starting_structure": "a measured one from the Crystallography Open Database"}, "ground_state": {"method": "r²SCAN+U", "program": "dft", "energy_above_hull_meV_per_atom": 142, "magnetic_order": "ferrimagnetic"}, "notes_on_the_results": {"notes": ["The calculation in r²SCAN+U (U = 3 eV on W) gave no ordering temperature. The couplings were to be fitted to the energies of collinear orders. 14 runs were made, in cells of up to 52 atoms, of which 6 are left out, for moments that changed their sizes or directions. The k-meshes have 8 to 18 points. The order's distortion, which is averaged out of the structure, is left out of these runs too. It lowers the calculated order, so the model can understate that order's stability and its ordering temperature. That leaves too few to fix the couplings, so there are no values. Spins that turn over or change size with their order don't follow a Heisenberg model.", "The remaining notes are on the crystal's structure and ground state.", "Its volume ends 8% larger than in the measured structure from which it began, which is beyond the usual error.", "The lowest calculated mixture of competing phases rests on the fitted energy of W, with which that metal's compounds are usually off by 0.1 eV for each of its atoms, and seldom by over 0.3. Alloys and other metal-rich compounds of W are left out in r²SCAN+U, and one of them might lower the mixture.", "Its opposed W moments are equal, as in an antiferromagnet, and it counts as ferrimagnetic only because the cell that was calculated lacks the symmetry that relates their sites in the structure that is given.", "In its magnetic order, a distortion shifts atoms by up to 0.10 Å, which is averaged out in the structure that is given.", "A U works against bonds between atoms of Mo or W, and favours moments in their place: in our tests with r²SCAN, it removed the pairs of MoO₂'s measured structure, and took the real La₂Mo₂O₇ from 9 to 67 meV per atom above the hull. Here such atoms have moments and lie near enough to bond, so those moments, the structure and any gap may be false, and the crystal may seem more stable than it is."]}, "run_times": {"this_calculation": ["r²SCAN+U single point, 8 runs (spin-polarised): from 24 s (26 atoms, 18 k-points) to 63 s (52 atoms, 12 k-points) on 16 vCPUs (AMD EPYC), summing to 4.8 min.", "r²SCAN+U single point, 6 runs (spin-polarised): from 5.8 min (26 atoms, 18 k-points) to 31 min (52 atoms, 12 k-points) on 16 vCPUs (AMD EPYC), summing to 94 min.", "r²SCAN+U single point, with its SCF unconverged (52 atoms, 9 k-points, spin-polarised): 4.8 min on 16 vCPUs (AMD EPYC).", "Together these used 28 vCPU-hours."]}}